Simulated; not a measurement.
{"formula": "Sr2FeF6", "space_group": "P2_1/c", "property": "orbital make-up of the electronic states", "method": {"name": "r²SCAN+U (U = 2.5 eV on Fe), with Löwdin's projections of the states", "program": "our DFT code", "known_error": "In our tests on eleven compounds of Cr to Ni, VASP's U, which acts on other orbitals than our DFT code's, gave the d states 1 to 9 points more of the valence edge, in one made the lowest empty state another band's, and moved the d states' centre up by up to 0.4 eV and the anion's p down by up to 0.6 in the five where those were compared, while another choice of orbitals often changes a share by 10 to 60% of itself."}, "notes": ["Our DFT code projects the states on free atoms' orbitals, made orthogonal by Löwdin's method, and our own script averages over energy, so counts and shares are approximate.", "A shell's centre is the mean energy of the middle 80% of its filled states, over all its element's atoms, and its marks are the means around their 10% and 90% points. Its count includes its share of the bonds, so a formally empty shell has one too.", "What a shell has below the lowest energy that is counted, as in the 2s bands of N, O and F, is left out, so its count can be short.", "Energies are from the valence-band top, and states are counted down to −12 eV. A shell may have gaps between its marks, so its centre is a mean and needn't be a level. Weight in a distant band can pull a mark far out, and the centre too.", "The U lowers the filled states of the shell that it acts on and raises the empty ones, so these figures depend on its size.", "The shares of the highest filled and the lowest empty state are means over any states that are degenerate with them. Those within 0.3 eV can differ, since a flatter band nearby can outweigh that state.", "The rest of the states lies in shells that aren't named, such as most elements' outer s, or in no orbital, as between the atoms. Most metals' empty p shells aren't projected on, so their neighbours' counts and shares take in part of that weight.", "The empty d shell of Sr is projected on for the shares, and not for the counts.", "The d shell of Sr is wide enough to take in part of the neighbours' states, so its weight in the filled states can be too high.", "The remaining notes are on the crystal's structure and ground state.", "In our tests on five chlorides and bromides, the gap in r²SCAN with a U was up to 1.5 eV too narrow. We have tested no fluoride, whose gap may be several eV too narrow.", "r²SCAN+U can choose the wrong magnetic order, or give one to a crystal that really has none."], "caution": "The crystal's structure or ground state is in some doubt; see the notes after the results.", "values": {"filled_shells": {"Fe 3d": {"electrons_per_atom": 6.2, "centre_eV": -3.28, "lower_mark_eV": -6.3, "upper_mark_eV": -0.3}, "F 2p": {"electrons_per_atom": 5.8, "centre_eV": -4.75, "lower_mark_eV": -5.9, "upper_mark_eV": -3.7}}, "shares_within_0.3_eV_of_the_valence_band_top_percent": {"Fe 3d": 91, "F 2p": 8, "Sr 4d": 1, "the rest": 1}, "shares_within_0.3_eV_of_the_conduction_band_bottom_percent": {"Fe 3d": 94, "F 2p": 4, "Sr 4d": 1, "the rest": 1}, "shares_of_the_highest_filled_state_percent": {"Fe 3d": 91, "F 2p": 8}, "shares_of_the_lowest_empty_state_percent": {"Fe 3d": 92, "F 2p": 4, "Sr 4d": 3, "the rest": 1}, "other_spins_edge_below_the_valence_band_top_eV": 1.53, "other_spins_edge_above_the_conduction_band_bottom_eV": 0.26, "top_and_bottom_have_opposite_spins": false}, "structure": {"cell": {"a": 5.436, "b": 6.588, "c": 9.025, "beta": 123.25}, "sites": [["Sr", "4e", 0.2843, 0.1063, 0.7405], ["Fe", "2a", 0, 0, 0], ["F", "4e", 0.1201, 0.0453, 0.2475], ["F", "4e", 0.2008, 0.7077, 0.0641], ["F", "4e", 0.3727, 0.1516, 0.0519]], "relaxed_in": "r²SCAN+U (U = 2.5 eV on Fe)", "starting_structure": "a calculated one from the Alexandria database"}, "ground_state": {"method": "r²SCAN+U", "program": "our DFT code", "energy_above_hull_meV_per_atom": 66, "magnetic_order": "ferromagnetic", "kind_of_order_is_decided_in_this_method": false}, "notes_on_the_results": {"notes": ["The remaining notes are on the crystal's structure and ground state.", "The magnetic order is undecided, since the lowest states are too close to rank with confidence.", "The electrons with a U may settle in several states, and this is the lowest that a search found in this cell."]}, "run_times": {"this_property": ["Our DFT code, r²SCAN+U single point with density of states, 2 runs (18 atoms, 80 k-points, 720-point k-mesh for the density of states, spin-polarised): 79 to 83 s each on 16 vCPUs (AMD EPYC).", "Of these, the runs added for the analysis of the shells (methods run: r²SCAN+U) used 21 vCPU-minutes.", "Of these, the runs added for the analysis of the band edges (methods run: r²SCAN+U) used 22 vCPU-minutes.", "A calculation may also rest on runs that weren't added for it."]}}